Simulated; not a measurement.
{"formula": "Y2AgBiO6", "space_group": "R3", "property": "electronic permittivity and Born charges", "method": {"name": "HSE06 perturbation theory, with the ions held, on the structure from r²SCAN", "program": "dft", "known_error": "In our tests of HSE06 on 19 crystals without moments, the electronic permittivity was typically 2% from the measured one, and at worst 35% too low."}, "notes": ["The indices and the reflectance, at normal incidence, hold well below the gap and above the vibrations, and the polarisability is by Clausius and Mossotti's relation. A single permittivity is a mean over directions, and the single index and the reflectance follow from the mean electronic permittivity. The principal indices are listed lowest first, and the birefringence is their spread.", "Tensors have x along a and y in the plane of a and b, and a Born tensor is that of the atom at its site's listed position, with a row for each direction of the field. An element's sites are numbered in the structure's order.", "The structure's stability wasn't tested in HSE06.", "The values leave out spin–orbit coupling.", "The remaining notes are on the crystal's structure and ground state.", "r²SCAN puts Cu's and Ag's filled d levels too high, so such a compound's gap is typically 0.8 to 1.5 eV too narrow, and can close."], "caution": "Some of these results are doubtful; see the notes after them.", "structure": {"cell": {"a": 5.77, "c": 15.397}, "sites": [["Ag", "3a", 0, 0, 0], ["Y", "3a", 0, 0, 0.2387], ["Y", "3a", 0, 0, 0.7481], ["Bi", "3a", 0, 0, 0.5428], ["O", "9b", 0.0186, 0.3372, 0.1476], ["O", "9b", 0.076, 0.7011, 0.3039]], "relaxed_in": "r²SCAN", "starting_structure": "a calculated one from the Alexandria database"}, "values": {"electronic_permittivity": 4.24, "refractive_index": 2.06, "principal_refractive_indices": [2.021, 2.079, 2.079], "birefringence": 0.058, "reflectance_below_the_gap": 0.12, "electronic_polarisability_Å3_per_formula_unit": 18.3, "electronic_permittivity_tensor": [[4.32, 0, 0], [0, 4.32, 0], [0, 0, 4.08]], "born_charges_e": [{"site": "Ag", "mean": 1.28, "tensor": [[1.44, 0.09, 0], [-0.09, 1.44, 0], [0, 0, 0.97]]}, {"site": "Y1", "mean": 3.81, "tensor": [[4.36, 0.03, 0], [-0.03, 4.36, 0], [0, 0, 2.69]]}, {"site": "Y2", "mean": 4.02, "tensor": [[3.64, -0.37, 0], [0.37, 3.64, 0], [0, 0, 4.77]]}, {"site": "Bi", "mean": 4.46, "tensor": [[4.54, -0.12, 0], [0.12, 4.54, 0], [0, 0, 4.29]]}, {"site": "O1", "mean": -2.26, "tensor": [[-2.37, -0.12, -0.65], [-0.27, -2.34, -0.09], [-0.81, -0.3, -2.08]]}, {"site": "O2", "mean": -2.26, "tensor": [[-2.61, 0.4, -0.08], [0.3, -2.01, 0.36], [-0.09, 0.29, -2.16]]}]}, "ground_state": {"method": "r²SCAN", "program": "dft", "energy_above_hull_meV_per_atom": 82, "magnetic_order": "none"}, "notes_on_the_results": {"notes": ["Where the gap without exact exchange is narrow or closed, as it is here, HSE06's electronic permittivity can be far off. In our test on PbS, as HSE06 relaxed it, it was 24% too low."]}, "run_times": {"this_property": ["HSE06 single point (10 atoms, 4×4×4 k-mesh): 18 s on 16 vCPUs (Intel Xeon).", "HSE06 DFPT permittivity and Born charges with their ground state (10 atoms, 4×4×4 k-mesh, further k-points of its own for the field's response): 2.2 min on 16 vCPUs (Intel Xeon).", "Together these used 39 vCPU-minutes."]}}